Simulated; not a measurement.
{"formula": "BaSrMgPd", "space_group": "R3m", "property": "Bader charges", "method": {"name": "r²SCAN+rVV10, with Bader's analysis of the density", "program": "our DFT code", "known_error": "In our tests on over 100 crystals, our DFT code's and VASP's mean charges of an element differed by 0.01 e in the median, and by about 0.3 e at most, in perchlorates, where our DFT code's match a calculation with all the electrons."}, "notes": ["A Bader charge is not an oxidation state: in a salt it's usually smaller, and in an alloy it also counts how the atoms share the space.", "Our own script averages the atoms' charges, and gives any maximum of the density on a bond between two like atoms of a non-metal or metalloid to those atoms.", "Electrons between the atoms, as in an electride, count as an atom's unless the density has a maximum there."], "values": {"mean_charges_e": {"Ba": 0.86, "Sr": 0.81, "Mg": 0.94, "Pd": -2.61}, "mean_basin_volumes_Å3": {"Ba": 43.9, "Sr": 41.8, "Mg": 16.1, "Pd": 49.7}}, "structure": {"cell": {"a": 4.596, "c": 24.832}, "sites": [["Ba", "3a", 0, 0, 0], ["Sr", "3a", 0, 0, 0.1777], ["Mg", "3a", 0, 0, 0.7597], ["Pd", "3a", 0, 0, 0.4258]], "relaxed_in": "r²SCAN+rVV10", "starting_structure": "a calculated one from the Alexandria database"}, "ground_state": {"method": "r²SCAN+rVV10", "program": "our DFT code", "energy_above_hull_meV_per_atom": 77, "magnetic_order": "none"}, "run_times": {"this_property": ["Our DFT code, r²SCAN+rVV10 single point with Bader charges (4 atoms, 1,728 k-points): 38 s on 4 vCPUs (AMD EPYC)."]}}